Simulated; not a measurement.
{"formula": "In3GaN4", "space_group": "Cm", "property": "point defect", "of": {"defect": "C on N's site", "site": ["N", "2a", 0.4337, 0, 0.0975]}, "method": {"name": "HSE06 supercell at one k-point, with the atoms relaxed from where r²SCAN left them after a search in PBEsol, and corrected for its size, with r²SCAN's changes of energy in a larger supercell of 144 atoms", "program": "VASP 6.6.1, with our DFT code for the band gap and the permittivities, and pydefect 0.10.1 for the correction", "known_error": "Only two deep acceptors' levels were checked, which were 0.06 and 0.13 eV deeper than measured; those tests had no larger supercell and no relaxation in the hybrid."}, "notes": ["A shallow level's depth isn't the hybrid's own, since the model takes its mass and permittivity from the study in r²SCAN."], "caution": "The crystal's structure or ground state is in some doubt; see the notes after the results.", "structure": {"cell": {"a": 12.681, "b": 3.449, "c": 5.992, "beta": 117.93}, "sites": [["In", "2a", 0, 0, 0], ["In", "2a", 0.2441, 0, 0.9068], ["In", "2a", 0.4888, 0, 0.4893], ["Ga", "2a", 0.7457, 0, 0.4176], ["N", "2a", 0.1947, 0, 0.2137], ["N", "2a", 0.4337, 0, 0.0975], ["N", "2a", 0.6827, 0, 0.6624], ["N", "2a", 0.9213, 0, 0.5933]], "relaxed_in": "r²SCAN", "starting_structure": "an ordered model of a disordered alloy, made by putting other elements into a structure from the Materials Project or the Crystallography Open Database and relaxing it with the learned potential PET-OMat"}, "values": {"host_band_gap_eV": 1.02, "stable_charges": [3, 2, 1, 0], "further_charges_may_be_stable": true, "transition_levels": [{"charges": "+3/+2", "above_valence_band_eV": 0.96, "below_conduction_band_eV": 0.06, "kind": "shallow donor"}, {"charges": "+2/+1", "above_valence_band_eV": 0.99, "below_conduction_band_eV": 0.03, "kind": "shallow donor"}, {"charges": "+1/0", "above_valence_band_eV": 1.02, "below_conduction_band_eV": 0.0, "kind": "shallow donor"}]}, "ground_state": {"method": "r²SCAN", "program": "our DFT code", "energy_above_hull_meV_per_atom": 47, "magnetic_order": "none"}, "notes_on_the_results": {"notes": ["Charges from +3 to −1 were calculated, in a supercell of 72 atoms whose images lie 10.3 Å apart. There, at one mean-value k-point, away from Γ, VASP relaxed 100 defect structures with PBEsol, and then, with r²SCAN, the best at each charge that the defect held. A relaxation stops, often at its first step in the second functional, once it is predicted to gain under 4 meV more in the first or 8 meV in the second, and that gain is counted. One that runs out of steps may have up to 50 meV left. The size correction (after Kumagai and Oba) uses a static permittivity of 11.9 to 13.2 by axis, from our DFT code's perturbation theory with r²SCAN. That functional gives this crystal a direct gap of only 0.33 eV, so the permittivity is a rough one, from a coarse k-mesh that avoids the points of high symmetry. Each of three sites of N had its own search through the charges. The numbers here are for the site N2, on which the defect costs least in r²SCAN, to within 0.05 eV, at a charge of +3. Of the four sites that N has, only three were calculated.", "VASP then relaxed the perfect cell and five of the defect's structures in HSE06, on the same lattice. The perfect cell's atoms moved by up to 0.01 Å, which gained 0.01 eV, and the defect's structures were given the same moves beforehand. The valence-band top is the perfect cell's highest level, moved by r²SCAN's step from its k-point to the true top. The gap of 1.02 eV is HSE06's by our DFT code on r²SCAN's structure, plus the 0.01 eV by which relaxing widened it at the cell's k-point.", "With r²SCAN, VASP also relaxed the states that are stable or nearly so in a larger supercell, of 144 atoms whose images lie 13.2 Å apart, and corrected them likewise. That changed their energies by −0.10 eV at +3, −0.11 eV at +2, +0.03 eV at 0 and −0.02 eV at −1. HSE06 wasn't run in that cell, and its energies at those charges are given the same changes.", "As the Fermi level rises through the gap, the defect's charge goes from +3 to +2, then +1, then 0. (+3/+2) is shallow: no deeper state of its electron was found, and a hydrogen-like model with a calculated band mass of 0.082 free-electron masses binds it by roughly 0.064 eV. (+2/+1) is shallow: no deeper state of its electron was found, and a hydrogen-like model with a calculated band mass of 0.082 free-electron masses binds it by roughly 0.028 eV. (+1/0) is shallow: no deeper state of its electron was found, and a hydrogen-like model with a calculated band mass of 0.082 free-electron masses binds it by under 0.01 eV. No negative state was found to be stable in the gap (though the crossing (+3/−1) lies only 0.08 eV inside the conduction band).", "Counting from the valence-band top, the study from r²SCAN's energies, in HSE06's gap of 1.01 eV on r²SCAN's structure, has (+3/+2) shallow, about 0.064 eV from the conduction-band bottom by a hydrogen-like model; (+2/+1) shallow, about 0.028 eV from the conduction-band bottom by a hydrogen-like model; (+1/0) shallow, under 0.01 eV from the conduction-band bottom by a hydrogen-like model.", "At a charge of +3, it has 1 N at 1.18 Å, where N had 4 In at 2.12 Å (of which 4 In are now 2.60 to 5.28 Å away), and lies 3.1 Å off the site.", "At a charge of −1 it can rearrange, but the best such structure that was found misses being stable by 0.42 eV where it comes nearest: it has 4 In at 2.10 Å, where N had 4 In at 2.12 Å.", "The defect's own relaxation in HSE06 gained 0.04 eV at +3, 0.01 eV at +2, 0.02 eV at +1, 0.03 eV at 0 and 0.01 eV at −1.", "The levels on the other sites are only for information, and are from r²SCAN's energies in the first supercell, counted from HSE06's valence-band top. On N1 it costs 0.35 eV more in mid-gap, and has (+3/0) at 0.78 eV; (0/−1) at 0.84 eV. On N4 it costs 0.16 eV more in mid-gap, and has (+3/−1) at 0.94 eV.", "No charge more positive than +3 was calculated, though it may reach one, so a level may be missing. At a charge of +3 it has moved so far that it is really an interstitial beside a vacancy. Only the nearest neighbours are listed, so longer bonds may be left out. An element's sites are numbered in the order in which the structure lists them.", "The remaining notes are on the crystal's structure and ground state.", "Another structure of this formula, one from the Materials Project in space group P6_3mc, lies 26 meV per atom below the crystal.", "In r²SCAN, a gap as narrow as this crystal's is often half the real one, or less."]}, "run_times": {"this_property": ["Our DFT code, r²SCAN single point (8 atoms, 80 k-points): 6 s on 4 vCPUs (Intel Xeon 6975P-C).", "Our DFT code, HSE06 single point with band energies (8 atoms, 135 k-points, bands at 1 k-point): 65 s on 16 vCPUs (AMD EPYC).", "Our DFT code, r²SCAN single point with band energies (8 atoms, 225 k-points, bands at 4 k-points): 16 s on 4 vCPUs (Intel Xeon).", "Our DFT code, r²SCAN DFPT permittivity and Born charges with their ground state (8 atoms, 80 k-points): 64 s on 16 vCPUs (AMD EPYC).", "Our DFT code, r²SCAN DFPT Γ-point phonons with their ground state (8 atoms, 80 k-points): 5.4 min on 16 vCPUs (AMD EPYC).", "pydefect, finite-size charge corrections, 111 runs: 2 to 4 s each on 4 vCPUs, summing to 4.1 min.", "Its runs, timed or not, include those on the perfect crystal, and the semilocal search for the defect's structures."]}}